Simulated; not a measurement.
{"material": "amorphous SiO₂/largely crystalline HfO₂ with an oxide layer of 75% Al and 25% Po", "family": "dipole layers between amorphous silica and largely crystalline hafnia", "design": {"dopant": "Po", "codopant": "Al", "share": 75}, "added_cations_1e14_per_cm2": {"Al": 5.44, "Po": 1.81}, "method": "Learned potentials made this structure. NEP89 quenched the two films, and PET-MAD relaxed them, and then, with every mass set to 25 u, melted the middle of the stack at 5000 K, held it at 3200 K for 4.5 ps, cooled it to 1400 K in 9 ps and then to 100 K, and relaxed it. r²SCAN at 500 eV (PAW, Γ point, dipole correction) then relaxed it for up to 12 steps, towards 0.12 eV/Å. Atoms tagged 0 stayed where the potentials put them, and those tagged 2 moved as one body. The undoped stacks' and crystalline oxides' values were calculated beforehand in the DFT code, with the same PAW files. A threshold shift is the vacuum step of a blank, which is the same stack with a layer of HfO₂, less this stack's.", "check_against_measurements": "This method missed its check: for six elements, differences between mean shifts were 0.32 V off, where 0.25 was allowed and predicting no change gives 0.44. That supports a large change's direction, and not its size. The other quantities are unchecked. Measured with Al alone, in other stacks: +40 mV for each 10¹⁴/cm² (Suarez-Segovia et al., IEEE Electron Device Letters), and +0.12 V for 0.56 nm of its oxide (Zheng et al., IEEE Transactions on Electron Devices, 2022). No measured shift was compared for Po.", "limits": "There is no silicon channel, gate metal or fixed charge, and the layer was put at the interface by hand. The potentials have no explicit long-range electrostatics. PET-MAD's energies favour large dipoles more than r²SCAN's do, so it probably exaggerates differences between layers. The slab's free faces can set its gap. The melt's height is fixed by an assumed volume for each oxide, which the added thickness mostly repeats.", "note": "This is one small glass. Its step scatters from glass to glass by 0.6 to 1.2 V, depending on the layer, so only the mean of many is a prediction. A state's shares are as the DFT code divides it among the atoms, and another division would give other shares.", "zero_of_the_shifts": "The blank only adds HfO₂ to HfO₂, which should shift nothing, yet its vacuum step lies 0.26 ± 0.05 V from that of the stack with no layer, for an unknown cause. So the zero of these shifts is unsure by about that much, and those from the blank were mostly more negative than the measured ones.", "threshold_shift_of_all_cells_V": {"mean": -0.368, "standard_error": 0.079, "cells": 126, "mean_from_the_stack_with_no_layer": -0.106}, "r2SCAN": {"vacuum_step_hafnia_less_silica_eV": -0.823, "slab_gap_eV": 2.48, "highest_filled_state_shares": {"O": 0.95, "Si": 0.0, "Hf": 0.05, "Po": 0.0, "Al": 0.0}, "lowest_empty_state_shares": {"O": 0.45, "Si": 0.02, "Hf": 0.01, "Po": 0.51, "Al": 0.01}, "threshold_shift_V": -0.145, "largest_force_left_eV_per_angstrom": 0.086, "dopants": {"Al": {"effective_coordination_number": 4.15, "oxygen_bond_angstrom": 1.791, "share_of_its_oxygens_on_Si": 0.5, "share_of_its_oxygens_on_Hf": 0.4}, "Po": {"effective_coordination_number": 3.3, "oxygen_bond_angstrom": 2.052, "share_of_its_oxygens_on_Si": 0.43, "share_of_its_oxygens_on_Hf": 0.43}}, "Si_O_Si_bridges": 41, "oxygens_on_one_Si": 14, "O_O_bonds": 0}, "structure_from_the_learned_potentials": {"cell_angstrom": [10.5, 10.5, 29.0], "elements": "O O O Si O O Si O O Si Si Si O O Si Si O Si O Si O Si Si Si O O Si O Si O O O Si Si O O Si O O Si O O Si O O O O O O O O O O Si O Si Si O O Si O O O O O O O O Si O O O O Hf Hf O O O O O O O O Hf Hf O O Hf O O O Hf O O O O Hf Hf O O O O Hf O Hf O O O Hf O Hf Hf O O O O O Hf Hf Hf O O O Hf Hf O O Hf O Hf O O O Hf O Hf O O O O Hf O Hf O O Po Al O Al O Al O Al O O O O Al O Po O O O Al O", "tags": "011011110011110001000010000011011101011110111101000011001110011110001010212112212221211212111111112222111222212212111221122122111222221121122211111111111111111111111", "positions_angstrom": [[9.99, 1.163, 5.46], [7.148, 0.259, 11.375], [4.188, 9.337, 12.81], [6.334, 0.602, 7.25], [10.495, 8.468, 9.39], [7.311, 4.74, 12.845], [8.292, 3.958, 11.847], [1.129, 9.363, 11.623], [8.33, 4.993, 7.953], [7.31, 4.896, 9.217], [0.043, 1.521, 9.27], [3.624, 7.69, 9.336], [7.936, 8.791, 10.078], [0.696, 2.715, 10.157], [10.016, 8.405, 7.841], [2.273, 7.023, 7.07], [2.165, 5.665, 6.172], [7.54, 7.511, 10.992], [5.89, 4.426, 8.536], [10.462, 2.546, 6.249], [2.137, 4.033, 8.241], [7.879, 7.685, 6.027], [4.228, 2.82, 11.737], [8.198, 4.75, 6.336], [9.816, 9.944, 7.34], [5.176, 10.099, 6.698], [4.969, 8.501, 6.92], [7.59, 0.715, 6.232], [6.845, 1.608, 12.204], [7.114, 6.316, 9.969], [8.616, 7.689, 7.464], [7.848, 3.845, 10.288], [0.76, 4.903, 12.298], [1.203, 9.382, 10.009], [2.608, 6.528, 8.595], [9.161, 0.853, 9.847], [9.007, 10.452, 6.015], [9.848, 0.805, 14.841], [3.38, 3.036, 10.37], [7.836, 10.382, 9.964], [3.572, 1.449, 12.438], [3.49, 7.952, 6.476], [4.675, 7.854, 12.23], [8.83, 7.203, 11.835], [1.13, 0.354, 9.356], [6.24, 1.297, 13.642], [8.546, 9.016, 5.263], [9.745, 4.619, 11.835], [6.987, 0.029, 8.615], [0.841, 7.789, 7.119], [8.214, 6.169, 5.493], [1.482, 3.083, 5.888], [4.032, 7.324, 10.843], [8.182, 2.963, 16.608], [6.249, 7.796, 6.182], [5.566, 3.624, 7.137], [1.986, 3.698, 9.854], [4.074, 6.758, 13.328], [2.659, 8.964, 9.462], [2.477, 4.132, 6.657], [10.492, 2.224, 7.832], [8.286, 2.384, 12.325], [9.921, 8.971, 13.801], [6.264, 7.834, 12.004], [5.746, 2.417, 11.326], [5.664, 2.043, 7.45], [4.088, 3.887, 6.509], [4.992, 8.235, 8.509], [3.66, 0.223, 13.452], [6.736, 4.058, 6.089], [1.696, 4.875, 10.96], [9.41, 3.754, 5.906], [3.614, 0.341, 21.723], [8.839, 0.158, 19.516], [2.201, 5.598, 22.208], [2.524, 2.262, 19.851], [0.295, 0.635, 19.04], [8.822, 2.099, 23.688], [8.824, 9.095, 23.689], [2.333, 5.563, 19.996], [1.086, 0.348, 21.923], [6.337, 3.85, 21.923], [0.764, 9.099, 23.735], [6.259, 5.231, 18.536], [10.118, 0.348, 23.315], [9.891, 5.943, 19.106], [7.01, 1.938, 16.265], [2.202, 9.098, 22.208], [4.021, 8.211, 15.643], [8.823, 5.6, 23.69], [4.917, 5.837, 17.176], [9.002, 3.898, 19.641], [9.721, 2.505, 16.925], [2.235, 0.232, 17.344], [7.638, 5.472, 20.123], [1.714, 2.351, 16.024], [3.622, 7.413, 19.502], [0.197, 3.568, 15.331], [8.866, 7.342, 21.73], [3.572, 9.096, 23.681], [8.866, 0.344, 21.732], [0.764, 2.099, 23.736], [1.153, 9.236, 18.346], [2.64, 4.082, 17.802], [1.1, 5.534, 18.214], [6.338, 0.35, 21.922], [3.613, 3.845, 21.725], [1.085, 3.848, 21.92], [4.866, 7.348, 23.31], [9.982, 8.764, 19.386], [7.454, 9.099, 22.216], [2.2, 2.099, 22.208], [7.567, 9.134, 20.111], [6.012, 2.098, 23.736], [4.881, 5.669, 19.905], [7.819, 3.948, 17.906], [5.04, 3.553, 18.256], [4.865, 0.347, 23.308], [10.118, 3.848, 23.314], [1.356, 2.068, 18.205], [0.346, 3.633, 19.023], [1.087, 7.347, 21.922], [6.339, 7.35, 21.925], [3.638, 3.955, 19.657], [4.866, 3.848, 23.309], [6.012, 5.598, 23.737], [4.898, 8.241, 18.304], [8.973, 9.708, 15.926], [4.272, 4.051, 12.746], [7.452, 2.099, 22.215], [3.571, 2.096, 23.678], [3.573, 5.599, 23.68], [0.766, 5.597, 23.734], [10.118, 7.347, 23.314], [6.136, 5.942, 14.919], [8.519, 7.407, 19.55], [3.615, 7.344, 21.723], [2.087, 7.31, 18.005], [2.384, 8.937, 20.014], [8.863, 3.846, 21.732], [7.453, 5.599, 22.217], [6.012, 9.1, 23.736], [5.799, 7.672, 16.546], [8.434, 10.487, 17.635], [0.963, 3.801, 13.497], [2.567, 7.111, 14.827], [7.742, 5.403, 14.426], [4.909, 3.472, 15.364], [4.101, 4.316, 16.726], [7.208, 8.803, 15.746], [4.794, 4.972, 14.135], [0.077, 8.852, 16.676], [5.666, 1.893, 15.155], [0.638, 5.166, 16.305], [9.04, 6.487, 14.558], [4.142, 0.757, 15.002], [3.3, 5.258, 15.234], [2.451, 0.793, 15.719], [7.279, 6.944, 17.967], [0.1, 0.195, 13.013], [8.515, 3.934, 15.294], [8.154, 2.088, 19.982], [0.872, 6.408, 12.962], [9.792, 7.259, 13.24], [2.062, 0.016, 14.086]]}, "structure_after_r2SCAN": {"cell_angstrom": [10.5, 10.5, 29.0], "elements": "O O O Si O O Si O O Si Si Si O O Si Si O Si O Si O Si Si Si O O Si O Si O O O Si Si O O Si O O Si O O Si O O O O O O O O O O Si O Si Si O O Si O O O O O O O O Si O O O O Hf Hf O O O O O O O O Hf Hf O O Hf O O O Hf O O O O Hf Hf O O O O Hf O Hf O O O Hf O Hf Hf O O O O O Hf Hf Hf O O O Hf Hf O O Hf O Hf O O O Hf O Hf O O O O Hf O Hf O O Po Al O Al O Al O Al O O O O Al O Po O O O Al O", "tags": "011011110011110001000010000011011101011110111101000011001110011110001010212112212221211212111111112222111222212212111221122122111222221121122211111111111111111111111", "positions_angstrom": [[9.99, 1.163, 5.46], [7.189, 0.18, 11.326], [4.297, 9.284, 12.716], [6.334, 0.602, 7.25], [10.525, 8.466, 9.378], [7.293, 4.71, 12.867], [8.283, 3.925, 11.867], [1.238, 9.305, 11.563], [8.33, 4.993, 7.953], [7.31, 4.896, 9.217], [0.069, 1.497, 9.252], [3.648, 7.664, 9.328], [8.011, 8.748, 10.025], [0.709, 2.679, 10.159], [10.016, 8.405, 7.841], [2.273, 7.023, 7.07], [2.165, 5.665, 6.172], [7.6, 7.477, 10.945], [5.89, 4.426, 8.536], [10.462, 2.546, 6.249], [2.137, 4.033, 8.241], [7.879, 7.685, 6.027], [4.262, 2.77, 11.66], [8.198, 4.75, 6.336], [9.816, 9.944, 7.34], [5.176, 10.099, 6.698], [4.969, 8.501, 6.92], [7.59, 0.715, 6.232], [6.843, 1.536, 12.1], [7.09, 6.32, 9.929], [8.616, 7.689, 7.464], [7.881, 3.873, 10.298], [0.807, 4.816, 12.303], [1.261, 9.361, 9.954], [2.608, 6.528, 8.595], [9.202, 0.811, 9.836], [9.007, 10.452, 6.015], [10.0, 0.78, 14.698], [3.379, 3.009, 10.325], [7.879, 10.335, 9.92], [3.598, 1.404, 12.363], [3.49, 7.952, 6.476], [4.76, 7.784, 12.196], [8.897, 7.097, 11.75], [1.169, 0.342, 9.326], [6.188, 1.168, 13.498], [8.546, 9.016, 5.263], [9.753, 4.528, 11.959], [6.987, 0.029, 8.615], [0.841, 7.789, 7.119], [8.214, 6.169, 5.493], [1.482, 3.083, 5.888], [4.068, 7.276, 10.823], [8.288, 2.781, 16.452], [6.249, 7.796, 6.182], [5.566, 3.624, 7.137], [1.984, 3.678, 9.837], [4.219, 6.699, 13.32], [2.71, 8.958, 9.406], [2.477, 4.132, 6.657], [10.492, 2.224, 7.832], [8.249, 2.342, 12.296], [9.978, 8.943, 13.609], [6.347, 7.797, 11.967], [5.76, 2.336, 11.197], [5.664, 2.043, 7.45], [4.088, 3.887, 6.509], [4.992, 8.235, 8.509], [3.789, 0.166, 13.354], [6.736, 4.058, 6.089], [1.67, 4.858, 10.918], [9.41, 3.754, 5.906], [3.845, 0.03, 21.512], [9.035, -0.125, 19.322], [2.432, 5.287, 21.997], [2.765, 1.967, 19.692], [0.501, 0.335, 18.892], [9.053, 1.788, 23.477], [9.055, 8.784, 23.478], [2.546, 5.274, 19.769], [1.317, 0.038, 21.712], [6.568, 3.539, 21.712], [0.995, 8.788, 23.524], [6.415, 5.025, 18.38], [10.349, 0.037, 23.104], [10.06, 5.627, 18.876], [7.143, 1.741, 16.072], [2.433, 8.787, 21.998], [4.166, 8.143, 15.61], [9.054, 5.289, 23.479], [4.887, 5.762, 17.23], [9.176, 3.595, 19.422], [9.796, 2.316, 16.833], [2.498, -0.014, 17.258], [7.835, 5.182, 19.919], [1.806, 2.066, 15.926], [3.863, 7.094, 19.26], [0.31, 3.244, 15.196], [9.096, 7.032, 21.52], [3.803, 8.785, 23.47], [9.097, 0.032, 21.521], [0.995, 1.788, 23.525], [1.37, 8.968, 18.147], [2.81, 3.78, 17.63], [1.278, 5.231, 18.03], [6.569, 0.04, 21.712], [3.844, 3.534, 21.514], [1.316, 3.537, 21.709], [5.096, 7.037, 23.099], [10.171, 8.448, 19.082], [7.685, 8.788, 22.005], [2.431, 1.788, 21.997], [7.793, 8.837, 19.898], [6.243, 1.787, 23.525], [5.113, 5.356, 19.83], [7.915, 3.726, 17.749], [5.228, 3.36, 18.022], [5.096, 0.036, 23.098], [10.349, 3.536, 23.103], [1.564, 1.789, 18.105], [0.554, 3.344, 18.903], [1.318, 7.036, 21.711], [6.57, 7.039, 21.714], [3.852, 3.678, 19.471], [5.096, 3.537, 23.098], [6.243, 5.287, 23.526], [5.154, 8.113, 18.254], [9.155, 9.555, 15.727], [4.365, 4.004, 12.654], [7.683, 1.788, 22.004], [3.802, 1.785, 23.468], [3.804, 5.288, 23.469], [0.996, 5.286, 23.524], [10.349, 7.036, 23.103], [6.248, 5.843, 14.988], [8.727, 7.11, 19.357], [3.846, 7.033, 21.512], [2.274, 7.019, 17.687], [2.574, 8.572, 19.78], [9.094, 3.536, 21.521], [7.684, 5.288, 22.006], [6.243, 8.789, 23.525], [5.981, 7.555, 16.468], [8.662, 10.316, 17.433], [1.104, 3.627, 13.389], [2.726, 7.006, 14.906], [7.856, 5.331, 14.441], [5.077, 3.388, 15.223], [4.24, 4.195, 16.59], [7.344, 8.712, 15.646], [4.94, 4.916, 14.032], [0.356, 8.756, 16.374], [5.751, 1.778, 15.048], [0.774, 4.845, 16.148], [9.072, 6.51, 14.524], [4.249, 0.647, 14.918], [3.454, 5.159, 15.162], [2.595, 0.545, 15.637], [7.458, 6.696, 17.773], [0.272, 0.133, 12.904], [8.632, 3.802, 15.176], [8.336, 1.789, 19.774], [0.913, 6.302, 12.983], [9.852, 7.182, 13.165], [2.191, -0.121, 13.975]]}, "run_times": ["melt and quench of 2 cells with the learned potential PET-MAD, 64 runs (165 atoms): 3,810 to 7,407 s each on 4 vCPUs (AMD EPYC).", "r²SCAN relaxation, 127 runs (165 atoms): 298 to 1,766 s each on 16 vCPUs (AMD EPYC, Intel Xeon).", "HSE06 single point, 4 runs (165 atoms): 636 to 881 s each on 16 vCPUs (AMD EPYC, Intel Xeon)."]}